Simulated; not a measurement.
{"formula": "SrLa2Te4", "space_group": "I-42d", "property": "dielectric response", "method": {"name": "r²SCAN perturbation theory for the field, and r²SCAN+rVV10 finite displacements for the vibrations, at 0 K", "program": "dft", "known_error": "In our tests against measurements, in r²SCAN, electronic permittivities of main-group and closed-shell compounds were typically 4% too high (65 crystals), and static ones under 20 were 4% off (85, mostly measured at room temperature)."}, "notes": ["The indices and the reflectance, at normal incidence, hold well below the gap and above the vibrations, and the polarisability is by Clausius and Mossotti's relation. A single permittivity is a mean over directions, and the single index and the reflectance follow from the mean electronic permittivity. The principal indices are listed lowest first, and the birefringence is their spread.", "Tensors have x along a and y in the plane of a and b, and a Born tensor is that of the atom at its site's listed position, with a row for each direction of the field.", "The listed frequencies are harmonic, at Γ and transverse, with each degenerate set given once. Stability away from Γ wasn't calculated.", "The static permittivity is for a cell that keeps its shape, so it leaves out any part from a piezoelectric strain.", "The values leave out spin–orbit coupling.", "The remaining notes are on the crystal's structure and ground state.", "The gap in r²SCAN+rVV10 is typically 20 to 30% too narrow, by our tests.", "With spin–orbit coupling a gap in r²SCAN+rVV10 is usually too narrow, so it needn't be nearer the real one than the gap without."], "values": {"static_permittivity": 19.2, "electronic_permittivity": 9.28, "ionic_permittivity": 9.89, "refractive_index": 3.05, "principal_refractive_indices": [3.03, 3.055, 3.055], "birefringence": 0.025, "reflectance_below_the_gap": 0.256, "electronic_polarisability_Å3_per_formula_unit": 40.5, "static_permittivity_tensor": [[19.4, 0, 0], [0, 19.4, 0], [0, 0, 18.8]], "electronic_permittivity_tensor": [[9.34, 0, 0], [0, 9.34, 0], [0, 0, 9.18]], "born_charges_e": [{"site": "Sr", "mean": 2.62, "tensor": [[2.46, 0.1, 0], [-0.1, 2.46, 0], [0, 0, 2.94]]}, {"site": "La", "mean": 4.11, "tensor": [[4.0, 0, 0], [0, 4.37, -0.38], [0, -0.33, 3.97]]}, {"site": "Te", "mean": -2.71, "tensor": [[-3.06, 0.14, 0.3], [0.16, -2.35, -0.19], [0.43, -0.07, -2.72]]}], "infrared_active_frequencies_cm-1": [65, 67, 70, 76, 83, 83, 100, 104, 109, 115, 115, 130, 131, 133, 136], "permittivity_that_each_adds": [0.0, 0.11, 0.11, 0.0, 0.29, 1.17, 0.98, 1.99, 0.21, 0.85, 2.43, 0.01, 0.97, 0.32, 0.45], "other_optical_frequencies_cm-1": [65, 67, 74, 79, 85, 85, 98, 111, 117, 118, 119, 124, 130, 131], "highest_polar_longitudinal_frequency_cm-1": 166}, "structure": {"cell": {"a": 9.743, "c": 9.747}, "sites": [["Sr", "4a", 0, 0, 0], ["La", "8d", 0.3722, 0.25, 0.125], ["Te", "16e", 0.0759, 0.1741, 0.3049]], "relaxed_in": "r²SCAN+rVV10", "starting_structure": "a calculated one, made by putting other elements into a structure from the Materials Project or the Crystallography Open Database and relaxing it with the learned potential PET-OMat"}, "ground_state": {"method": "r²SCAN+rVV10", "program": "dft", "energy_above_hull_meV_per_atom": 0, "magnetic_order": "none"}, "notes_on_the_results": {"notes": ["Of the 9.89 that the ions add to the mean permittivity, 2.43 comes from the vibration at 115 cm⁻¹ (kinetic energy 49% Te, 32% La and 19% Sr), 1.99 from that at 104 cm⁻¹ (54% Te and 37% La) and 1.17 from that at 83 cm⁻¹ (50% Te and 46% La). The lowest vibration that adds 0.1 or more is at 67 cm⁻¹ (69% Te and 22% La), and adds 0.11. The polar vibrations' mean frequency, weighted by what each adds and taken over inverse squares, is 105 cm⁻¹.", "The lowest optical vibration's kinetic energy is 64% Te and 36% La, and the highest one's 48% Sr, 28% Te and 24% La."]}, "run_times": {"this_property": ["r²SCAN+rVV10 finite-difference Γ-point phonons with their ground state (14 atoms, 32 k-points): 5.5 min on 4 vCPUs (Intel Xeon 6975P-C).", "r²SCAN DFPT permittivity and Born charges with their ground state (14 atoms, 32 k-points, further k-points of its own for the field's response): 77 s on 4 vCPUs (Intel Xeon 6975P-C).", "Together these used 27 vCPU-minutes."]}}